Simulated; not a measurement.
{"formula": "Ca3SnO", "space_group": "Pm-3m", "property": "barrier to an ion's migration", "of": {"ion": "O", "charge": -2, "mechanism": "vacancy", "path": "the easiest"}, "method": {"name": "r²SCAN in a supercell, on paths from nudged elastic bands in the learned potential PET-MAD", "program": "The DFT code, with UPET 0.3.1 and ASE 3.30 for the paths", "known_error": "For doubly charged ions in crystals without moments we have compared only four barriers with measurements, which plain r²SCAN missed by 0.1 to 0.3 eV, three of them too low; the highest of those barriers is about 2.7 eV."}, "notes": ["The barrier is the least energy, above the lowest form of one isolated vacancy, at which the hops that were found join into an endless path. The energy to make the vacancy, its binding to other defects, and zero-point motion are left out.", "The potential's own values and the size corrections come from structures that the learned potential PET-MAD relaxed and DFT didn't. The potential was trained on r²SCAN, and has no notion of charge.", "Each energy has its own size correction, for the strain between the defect and its periodic copies, which the potential finds in a cell of 320 atoms.", "The search follows a limited number of forms and hops, and can miss a lower path.", "Fixed settings of the search for hops, unless a run says otherwise: BFGS relaxes the defect's forms to 0.015 eV/Å or for 150 steps, whichever comes first. A band starts with 5 to 9 images between its ends, and has springs of 1 eV/Å² and the improved tangent. FIRE moves it to 0.3 eV/Å or for 25 steps, and then, with its top image climbing and looser limits for the others, to 0.04 eV/Å or for 80 steps. A band that passes a resting place is split there. A top image that hasn't settled is then moved on its own, by BFGS. A hop is given up if its ends relax to other places, if over 0.12 eV/Å is left on its top image, or if an atom jumps over 2.2 Å between images. In a larger cell BFGS relaxes each form and saddle to 0.01 eV/Å or for 110 steps, with a saddle kept from moving along its band. Any band still running 120 minutes into the search is stopped, and so is any relaxation at 180 minutes.", "Fixed settings of DFT's correction of a hop: it takes up to 10 quasi-Newton steps, which start from the potential's force constants and move no atom over 0.2 Å. They end once the next is predicted to change the energy by under 0.02 eV, or 0.06 after the last that is allowed, and that change is added. A saddle whose first forces reach 0.15 eV/Å (rms) is also tested by a step off it.", "The values leave out spin–orbit coupling.", "The remaining notes are on the crystal's structure and ground state.", "With spin–orbit coupling a gap in r²SCAN is usually too narrow, so it needn't be nearer the real one than the gap without."], "caution": "Some of these results are doubtful; see the notes after them.", "values": {"path_crosses_the_crystal": "in all three directions", "neighbours_of_the_moving_ion": {"at_the_limiting_saddle": "1 Sn at 2.11 Å and 2 Ca at 2.16 to 2.24 Å", "nearest_other_atom_there": "Ca at 2.54 Å", "nearest_Sn_there_had_they_not_moved": "1.75 Å", "nearest_Sn_when_it_is_on_its_lattice_site": "8 at 4.17 Å"}, "size_correction_in_the_barrier_eV": -0.05, "by_the_learned_potential_alone": {"energies_along_the_limiting_hop_without_size_correction_eV": [0.0, 1.91, 3.68, 4.13, 3.93, 3.69, 3.95, 4.13, 3.65, 1.98, 0.0], "limiting_hop_bows_by_Å": 2.5}}, "structure": {"cell": {"a": 4.817}, "sites": [["Ca", "3c", 0, 0.5, 0.5], ["Sn", "1a", 0, 0, 0], ["O", "1b", 0.5, 0.5, 0.5]], "relaxed_in": "r²SCAN", "starting_structure": "a measured one from the Crystallography Open Database"}, "ground_state": {"method": "r²SCAN", "program": "dft", "energy_above_hull_meV_per_atom": 0, "magnetic_order": "none"}, "notes_on_the_results": {"notes": ["The supercell has 80 atoms and repeats every 13.6 Å, with the crystal's lattice held. The vacancy is made by removing O²⁻, against a uniform background charge, so no polaron goes with it. The crystal's gap is too narrow to tell whether the vacancy keeps that charge, or passes some of it to the bands.", "For the vacancy, DFT's energy is that of a structure which the potential relaxed and DFT didn't, since DFT's forces on it were already small. As the potential relaxes it, the path of the 4.14 eV hop bows 2.5 Å, so there may be other ways between its ends, which weren't followed.", "In the potential, and before any correction for the cell's size, the limiting hop has a resting place on the way, 0.44 eV below the saddle.", "On the potential's vacancy and saddle, r²SCAN found forces of 0.05 eV/Å (rms). Relaxing the saddle in r²SCAN moved atoms by up to 0.04 Å. That took 1 step for the saddle.", "The potential's own barrier is rough, as any over 3 eV is, since a potential learns few cells that are so squeezed.", "In the supercell the potential has 4.13 eV for the saddle that limits its own easiest path, and on the same structures, with no atom moved, a second potential, PET-OMat, has 3.81 eV.", "The remaining notes are on the crystal's structure and ground state.", "In r²SCAN, a gap as narrow as this crystal's is often half the real one, or less."]}, "run_times": {"this_property": ["The learned potential PET-MAD, relaxations and nudged elastic bands for a vacancy's hops (79 atoms, at least 1 path, minima and saddles relaxed again with 319 atoms): 4.2 min on 16 vCPUs (AMD EPYC).", "The learned potential PET-MAD, finite-difference Hessian to precondition DFT's steps, 2 runs (79 atoms): 77 to 87 s each on 4 vCPUs (AMD EPYC).", "r²SCAN single point (79 atoms, 4 k-points, charged cell): 57 s on 4 vCPUs (AMD EPYC).", "r²SCAN single point, 2 runs (79 atoms, 4 k-points, charged cell): 28 to 36 s each on 16 vCPUs (AMD EPYC).", "Together these used 98 vCPU-minutes."]}}